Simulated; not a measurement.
{"formula": "PbAc2CoO6", "space_group": "P2_1/c", "property": "band gap", "method": {"name": "HSE06, without phonons or spin–orbit coupling, but for the values that name the coupling", "program": "dft", "known_error": "In our tests on 44 magnetic insulators of 3d metals, HSE06 missed the measured gap, mostly an edge of absorption, by 0.7 eV on average, and was usually too wide."}, "notes": ["Whether the gap is direct is judged in the zone of the magnetic cell, which is twice as large as the crystal's primitive cell and folds its bands.", "That is with the moments along c, and is only an estimate, since a magnet's band edges may be other states in the two methods.", "The remaining notes are on the crystal's structure and ground state.", "r²SCAN+U can choose the wrong magnetic order, or give one to a crystal that really has none."], "structure": {"cell": {"a": 5.845, "b": 5.973, "c": 10.114, "beta": 125.1}, "sites": [["Pb", "2a", 0, 0, 0], ["Co", "2d", 0.5, 0, 0.5], ["Ac", "4e", 0.2613, 0.0471, 0.7502], ["O", "4e", 0.1649, 0.0278, 0.2546], ["O", "4e", 0.2566, 0.7039, 0.048], ["O", "4e", 0.3444, 0.2096, 0.0478]], "relaxed_in": "r²SCAN+U (U = 2.3 eV on Co)", "starting_structure": "a calculated one from the Alexandria database"}, "values": {"band_gap_eV": 2.16, "gap_type": "direct", "least_direct_gap_eV": 2.16, "band_gap_with_spin_orbit_eV": 2.17, "sizes_of_the_largest_moments_within_atomic_spheres_μB": {"Co": 2.62}}, "ground_state": {"method": "r²SCAN+U", "program": "dft", "energy_above_hull_meV_per_atom": 38, "band_gap_eV": 1.44, "band_gap_with_spin_orbit_eV": 1.45, "magnetic_order": "antiferromagnetic"}, "notes_on_the_results": {"notes": ["The gap with spin–orbit coupling is HSE06's, plus the 0.01 eV that the coupling adds to the gap in r²SCAN+U on this structure."]}, "run_times": {"this_property": ["HSE06 single point with band energies (40 atoms, 8 k-points, bands at 3 k-points, spin-polarised): 2.5 min on 32 vCPUs (Intel Xeon)."]}}